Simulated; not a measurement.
{"reaction": "SiH3(OtBu) → SiH2(OtBu) + H", "what": "Loss of H from (tert-butoxy)silane as a radical, in the gas", "ligands": {"OtBu": "tert-butoxo"}, "about": "Each species is calculated as one uncharged molecule in vacuum, in its lowest form found, whatever its form in a real solid, liquid or vapour. Molecules are chosen to fill series, and some have never been made.", "series": ["Loss of H from MH3(OtBu) as a radical, in the gas", "Loss of X from Si(OtBu)X3 as a radical, in the gas", "Loss of H from SiH3Z as a radical, in the gas"], "method": {"program": "Our DFT code, in Gaussian basis sets, with all electrons and scalar relativity (X2C).", "structures": "Shapes, conformers and spins were searched with the learned potential OrbMol-v2. The lowest few of each spin were then relaxed in PBE0-D3(BJ), which also gave the harmonic vibrations. That used x2c-TZVPPall on C and H, and the energies' basis on other atoms.", "energies": "Single points on those structures, each with a search for lower electronic states, in x2c-TZVPPall (quadruple zeta from K on) with added diffuse functions, and with no counterpoise correction. Open shells are unrestricted, and so is a singlet where that lowers it. Each species has the spin that is lowest in ωB97M-V, which is the main method. ωB97M(2) is a double hybrid.", "CCSD(T)": "On restricted Hartree–Fock orbitals, in x2c-TZVPPall, plus MP2's change on going to x2c-QZVPPall with added diffuse functions. Hf to Hg instead have cc-pwCVTZ-PP and cc-pwCVQZ-PP, with core potentials. The valence is correlated, with any shells just under it, and the rest is frozen. It isn't extrapolated to a complete basis.", "ωB97M-V in PySCF": "A repeat in a second code, PySCF, on the same structures, in def2-TZVPPD, which has core potentials beyond Kr and otherwise no relativity.", "thermal_terms": "An ideal gas at 1 bar, of rigid rotors with PBE0-D3(BJ)'s unscaled harmonic vibrations. The entropy of modes under about 100 cm⁻¹ is damped by Grimme's formula. Only one conformer counts, so entropies and free energies of floppy molecules are rough. All the methods share these terms, and the spin–orbit shift.", "charges_and_bond_orders": "Intrinsic charges and spin populations come from our DFT code's own form of intrinsic atomic orbitals, and bond orders are Wiberg–Mayer indices in similar orbitals.", "spin_orbit_coupling": "Only degenerate radicals' first-order lowering is counted, from their PBE0 orbitals, or for a free atom from our DFT code's built-in PBE atom."}, "check_against_measurements": "On 36 measured main-group bond enthalpies (nearly all to H, halogens or alkyls, and none of them to Ga or In), ωB97M-V is off by a mean of 10 kJ/mol (3.1%), and passes the marks that were set beforehand. Its changes between like molecules are 18% off, and 40 of the 40 clear ones have the right sign. The other methods' mean errors are PBE0-D3(BJ) 4.7% on 39, r²SCAN-D4 5.4% on 39, ωB97M(2) 3.3%, CCSD(T) 3.3% on 38. Cases that the two ωB97M functionals were probably fitted to don't count for those.", "check_of_the_search": "Of 139 random reactions that were searched again, with 2.5 times the effort and other random starts, 0 of 263 species and 2 of 32 saddles came out over 4 kJ/mol lower. The largest fall in a barrier was 41 kJ/mol (13%). The reaction enthalpies moved by a mean of 0.1 kJ/mol (0.04%). That leaves out 1 whose repeat hadn't ended.", "products_less_reactants": {"enthalpy_at_298_K_kJ_per_mol": {"ωB97M-V": 388.6, "PBE0-D3(BJ)": 364.5, "r²SCAN-D4": 366.0, "ωB97M(2)": 387.5, "CCSD(T)": 386.9, "ωB97M-V in PySCF": 388.5}, "agreement": "The 6 values agree on its sign. They span 24 kJ/mol, or 6% of ωB97M-V's.", "its_parts_kJ_per_mol": {"ωB97M-V electronic energy": 408.2, "spin–orbit shift": 0.0, "PBE0-D3(BJ) zero-point energy": -25.5, "heating to 298 K": 5.9}, "PBE0-D3(BJ)_entropy_at_298_K_J_per_mol_K": 119, "ωB97M-V_Gibbs_energy_at_1_bar_kJ_per_mol": {"298 K": 353, "500 K": 328, "700 K": 302}, "D3(BJ)_dispersion's_part_of_PBE0's_value_kJ_per_mol": 0.6}, "the_broken_bond_in_PBE0-D3(BJ)": {"ligand": "H", "distances_Å": {"Si–H": 1.49}, "bond_order": 0.91, "relaxed_force_constant_N_per_m": 274, "ligand's_intrinsic_charge_e": -0.17, "ligand's_Bader_charge_e": -0.69, "electronic_energy_to_part_the_unrelaxed_fragments_kJ_per_mol": 384, "their_relaxation_afterwards_kJ_per_mol": {"the rest": 0, "the ligand": 0}}, "ceilings_on_the_rate": {"method": "A rough ceiling, as no path was searched: the equilibrium constant, times the rate at which the two products would rejoin if every collision of hard spheres 5 Å across did so, and at most kT/h. A barrier to rejoining, a change of spin or the need to line up makes the real rate lower, perhaps by powers of ten. It's the forward rate alone, in the high-pressure limit, so a small molecule at a reactor's pressure can be far slower, and a surface far faster. The rates aren't checked against measurements, and an error of 10 kJ/mol changes one 8-fold at 300 °C. The methods share their entropies, whose error can be tenfold too, and isn't in the spread.", "200 °C": {"log10_of_the_rate_per_s": {"ωB97M-V": -26.0, "PBE0-D3(BJ)": -23.4, "r²SCAN-D4": -23.5, "ωB97M(2)": -25.9, "CCSD(T)": -25.8}, "spread_across_methods_in_powers_of_ten": 2.7, "in_ωB97M-V": {"set_by": "the products' parting", "ΔH_kJ_per_mol": 391, "log10_of_the_prefactor_of_exp(−ΔH/RT)_per_s": 17.2}}, "300 °C": {"log10_of_the_rate_per_s": {"ωB97M-V": -18.5, "PBE0-D3(BJ)": -16.3, "r²SCAN-D4": -16.5, "ωB97M(2)": -18.4, "CCSD(T)": -18.4}, "spread_across_methods_in_powers_of_ten": 2.2, "in_ωB97M-V": {"set_by": "the products' parting", "ΔH_kJ_per_mol": 392, "log10_of_the_prefactor_of_exp(−ΔH/RT)_per_s": 17.2}}, "400 °C": {"log10_of_the_rate_per_s": {"ωB97M-V": -13.2, "PBE0-D3(BJ)": -11.4, "r²SCAN-D4": -11.5, "ωB97M(2)": -13.2, "CCSD(T)": -13.1}, "spread_across_methods_in_powers_of_ten": 1.9, "in_ωB97M-V": {"set_by": "the products' parting", "ΔH_kJ_per_mol": 393, "log10_of_the_prefactor_of_exp(−ΔH/RT)_per_s": 17.3}}}, "species": [{"species": "SiH3(OtBu)", "name": "(tert-butoxy)silane", "formula": "C4H12OSi", "spin": "singlet", "starts_relaxed": {"by the learned potential": 24, "by DFT, until clearly higher": 2}, "in_PBE0-D3(BJ)": {"bonds_to_the_centre": [{"ligand": "H", "count": 3, "distances_Å": {"Si–H": 1.488}, "bond_order": 0.91, "relaxed_force_constant_N_per_m": 277, "ligand's_intrinsic_charge_e": -0.16}, {"ligand": "OtBu", "count": 1, "distances_Å": {"Si–O": 1.638}, "bond_order": 0.81, "relaxed_force_constant_N_per_m": 469, "ligand's_intrinsic_charge_e": -0.43}], "angles_degrees": {"H–Si–H": [108, 109, 110], "H–Si–O": [106, 112]}, "centre's_charge_e": {"intrinsic": 0.89, "Bader": 2.87}, "dipole_moment_D": 1.45, "highest_filled_level_eV": -7.96, "orbital_gap_eV": 7.73, "zero_point_energy_kJ_per_mol": 397.0, "entropy_at_298_K_J_per_mol_K": 377, "strongest_harmonic_infrared_bands_[cm⁻¹,km/mol]": [[978, 245], [1071, 185], [1227, 117], [2191, 127], [2244, 114]], "atoms_Å": "Si 0.000 0.000 0.000; H -1.201 -0.653 -0.587; H 0.344 -0.734 1.250; H 1.126 -0.093 -0.956; C -2.370 1.512 1.396; C -1.035 2.229 1.266; C -0.278 2.203 2.585; C -1.241 3.657 0.795; O -0.230 1.600 0.263; H -2.235 0.482 1.737; H -3.005 2.020 2.124; H -2.891 1.494 0.438; H -0.106 1.177 2.915; H -0.842 2.720 3.363; H 0.689 2.696 2.472; H -0.277 4.151 0.664; H -1.827 4.223 1.522; H -1.765 3.668 -0.161"}}, {"species": "SiH2(OtBu)", "name": "(tert-butoxo)dihydridosilicon", "formula": "C4H11OSi", "spin": "doublet", "⟨S²⟩_in_ωB97M-V": 0.751, "starts_relaxed": {"by the learned potential": 32, "by DFT, until clearly higher": 2}, "in_PBE0-D3(BJ)": {"bonds_to_the_centre": [{"ligand": "H", "count": 1, "distances_Å": {"Si–H": 1.488}, "bond_order": 0.95, "relaxed_force_constant_N_per_m": 273, "ligand's_intrinsic_charge_e": -0.11}, {"ligand": "H", "count": 1, "distances_Å": {"Si–H": 1.498}, "bond_order": 0.92, "relaxed_force_constant_N_per_m": 259, "ligand's_intrinsic_charge_e": -0.15}, {"ligand": "OtBu", "count": 1, "distances_Å": {"Si–O": 1.641}, "bond_order": 0.9, "relaxed_force_constant_N_per_m": 459, "ligand's_intrinsic_charge_e": -0.4}], "angles_degrees": {"H–Si–H": [110], "H–Si–O": [105, 112]}, "centre's_charge_e": {"intrinsic": 0.67, "Bader": 2.14}, "centre's_intrinsic_spin_population": 0.84, "dipole_moment_D": 1.64, "highest_filled_level_eV": -5.63, "orbital_gap_eV": 3.71, "zero_point_energy_kJ_per_mol": 371.5, "entropy_at_298_K_J_per_mol_K": 381, "strongest_harmonic_infrared_bands_[cm⁻¹,km/mol]": [[911, 83], [1064, 190], [1220, 132], [2124, 94], [2191, 144]], "atoms_Å": "Si 0.000 0.000 0.000; H 0.333 1.450 -0.056; H 0.642 -0.721 -1.146; C -2.475 -1.444 -1.853; C -2.473 -1.203 -0.351; C -3.860 -0.823 0.135; C -1.961 -2.427 0.393; O -1.638 -0.072 -0.072; H -1.473 -1.693 -2.208; H -3.142 -2.269 -2.108; H -2.814 -0.549 -2.376; H -4.571 -1.627 -0.063; H -4.202 0.078 -0.374; H -3.844 -0.628 1.208; H -1.920 -2.232 1.466; H -2.620 -3.280 0.222; H -0.961 -2.705 0.052"}}, {"species": "H", "name": "hydrogen atom", "formula": "H", "smiles": "[H]", "spin": "doublet", "⟨S²⟩_in_ωB97M-V": 0.75}], "run_times": ["search over shapes, conformers and spins, with the learned potential OrbMol-v2, 2 runs (17 to 18 atoms): 55 to 64 s each on 4 vCPUs (AMD EPYC).", "PBE0-D3(BJ) relaxations and vibrations, in our DFT code, 2 runs (17 to 18 atoms): 64 to 108 s each on 8 vCPUs (AMD EPYC).", "single points in four functionals, with PBE0's charges and bond orders, in our DFT code, 2 runs (17 to 18 atoms): 51 to 59 s each on 8 vCPUs (AMD EPYC).", "PBE0-D3(BJ) relaxations and vibrations, in our DFT code (1 atoms): 4 s on 4 vCPUs (Intel Xeon).", "single points in four functionals, with PBE0's charges and bond orders, in our DFT code (1 atoms): 7 s on 4 vCPUs (Intel Xeon).", "CCSD(T) in a triple-zeta basis, and MP2 in a quadruple-zeta one, in our DFT code, 2 runs (17 to 18 atoms): 169 to 639 s each on 16 vCPUs (AMD EPYC).", "CCSD(T) in a triple-zeta basis, and MP2 in a quadruple-zeta one, in our DFT code (1 atoms): 2 s on 4 vCPUs (AMD EPYC).", "PBE0-D3(BJ) single points of the two unrelaxed fragments, in our DFT code (17 atoms): 7 s on 4 vCPUs (AMD EPYC)."]}